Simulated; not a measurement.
{"formula": "KZnGaCl4", "space_group": "P2_1/m", "property": "effective masses", "method": {"name": "r²SCAN+rVV10 without spin–orbit coupling or phonons, as the bare bands' conductivity masses, averaged over each edge's carriers at 300 K", "program": "The DFT code and BoltzTraP2 26.3.1", "known_error": "In our tests against HSE06 with spin–orbit coupling, r²SCAN's mean masses were 8% off for the electrons of 12 semiconductors and 13% off for the holes of nine, which were mostly too light."}, "notes": ["A carrier's mass is the harmonic mean over directions.", "The distance to the next band is the least at one k-point, among the states within 0.1 eV of the edge.", "Spin–orbit coupling splits a degenerate valence top, and can make the holes' density-of-states mass lighter.", "Coordinates of k are in the reciprocal axes of the conventional cell.", "The remaining notes are on the crystal's structure and ground state.", "The gap of a halide in r²SCAN+rVV10 is typically 25 to 35% too narrow, by our tests."], "values": {"electron_mass_mₑ": 0.78, "electron_masses_by_direction_mₑ": {"at 5° from [10−1]": 0.54, "along b": 0.84, "at 10° from [101]": 1.2}, "electron_density_of_states_mass_mₑ": 0.8, "effective_density_of_conduction_states_at_300_K_per_cm3": 1.8e+19, "conduction_bottom_at": "zone-boundary point k = (0, 0, 0.5)", "distance_to_the_next_conduction_band_eV": 0.61, "hole_mass_mₑ": 1.9, "hole_masses_by_direction_mₑ": {"at 5° from the normal to the ab plane": 1.4, "along b": 1.7, "at 5° from a": 3.8}, "hole_density_of_states_mass_mₑ": 3.0, "effective_density_of_valence_states_at_300_K_per_cm3": 1.3e+20, "valence_top_at": "zone-boundary point k = (0, 0.5, 0.5)", "distance_to_the_next_valence_band_eV": 0.0}, "structure": {"cell": {"a": 6.649, "b": 6.84, "c": 8.586, "beta": 109.02}, "sites": [["K", "2e", 0.2012, 0.25, 0.0308], ["Zn", "2e", 0.7902, 0.25, 0.2218], ["Ga", "2e", 0.2763, 0.25, 0.5491], ["Cl", "2e", 0.5637, 0.25, 0.3655], ["Cl", "2e", 0.6332, 0.25, 0.9468], ["Cl", "4f", -0.0268, 0.4986, 0.7104]], "relaxed_in": "r²SCAN+rVV10", "starting_structure": "a calculated one from the Alexandria database"}, "ground_state": {"method": "r²SCAN+rVV10", "program": "dft", "energy_above_hull_meV_per_atom": 83, "magnetic_order": "none"}, "notes_on_the_results": {"notes": ["Two bands meet at the valence top, to within 5 meV."]}, "run_times": {"this_property": ["r²SCAN+rVV10 single point with band energies, 5 runs (14 atoms, 24 k-points): from 6 s (bands at 48 k-points) to 23 s (bands at 256 k-points) on 16 vCPUs (Intel Xeon), summing to 81 s.", "r²SCAN+rVV10 single point with band energies (14 atoms, 24 k-points, bands at 1 k-point): 11 s on 4 vCPUs (Intel Xeon).", "BoltzTraP2, band interpolation and Boltzmann transport (14 atoms, 4 bands, 540 irreducible k-points): 4 s on 4 vCPUs (AMD EPYC).", "Together these used 23 vCPU-minutes."]}}